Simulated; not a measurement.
{"material": "ZrO2 with Zn on 9.38% of the cation sites and compensating vacancies on 4.69% of the O sites, stress-free", "wanted": "its permittivity, stiffness and piezoelectric constants", "series": ["ZrO2 with 3 X on cation sites and 3 anion vacancies, in a cell of 32 formula units, stress-free: the element X changes", "Fluorite oxides with 3 Zn on cation sites and 3 anion vacancies, in a cell of 32 formula units, stress-free: the host changes", "ZrO2 with n Zn on cation sites and n anion vacancies, in a cell of 32 formula units, stress-free: the number n changes"], "method": "Plane-wave PAW DFT in our DFT code, at 0 K, in a neutral periodic cell of 32 formula units, Zr29Zn3O61, with a smooth cutoff centred at 570 eV (510 in HSE06). Structures were searched with the learned potential PET-MAD, and relaxed on the forces of r²SCAN+rVV10. The cations are in one fixed quasi-random arrangement. Vacancies and guest anions are on the lowest sites that a search of each stress-free phase found. The search for the tetragonal phase leans against forms in which Hf and Zr lose their eighth bond, so such a form can lie lower. The cell's edges are relaxed and its angles held, but for the monoclinic one. Values in r²SCAN, PBEsol, LDA and HSE06 are each relaxed again in that functional, on its own lattice. Gaps are between the last filled and the first empty level on four k-points that include Γ, after a search for lower electronic states. Optical permittivities and Born charges are by perturbation theory, on k-points that our DFT code refines. The ions' harmonic response, the stiffness and the Berry phases are by finite differences on the k-point (¼, ¼, ¼), and in HSE06 on those four points.", "definitions": "Permittivities are relative and at fixed strain, stiffnesses are at fixed field, and piezoelectric constants are the proper ones. All are those of one domain, with no part from moving walls, hopping defects or a change of phase. Axes 1, 2 and 3 are x, y and z, which lie along or near each cell's a, b and c. In the polar phase a is the long axis, and c points along the polarisation as counted from the fluorite structure. The tetragonal phase has a cell like the fluorite's, and its fourfold axis is that of its largest shift, which is usually a. d33f is along c, with the plane across it clamped. A mean is a third of the trace. The effective polar frequency is that at which one vibration with all the Born charges' strength would give the ions' part of the permittivity. The shifts are means along axis 3, for a field or a strain along it, and linearity is tested only there. Coordinations are Hoppe's effective ones.", "known_errors": ["Mean errors of r²SCAN+rVV10 against measurements at room temperature, with marks that were set beforehand: monoclinic and polar fluorites' static permittivity, 17% on 4 values (mark 25%); bulk yttria-stabilised zirconia's static permittivity, 21% on 4 values (mark 20%) and 44% on 1 change with doping, which misses; doped tetragonal and cubic films' static permittivity, 41% on 6 values (mark 25%), which misses; yttria-stabilised zirconia's optical permittivity, 9% on 1 value (mark 10%).", "For HfO2 and its alloys alone, the sizes were off by these amounts: static permittivity −31 to +145% (8 values).", "For ZrO2 and its alloys alone, the sizes were off by these amounts: static permittivity −11 to +27% (6 values); optical permittivity +9% (1 value).", "Laboratories differ by up to about half on these permittivities. Stiffnesses, piezoelectric constants, strained films and uncompensated vacancies weren't checked against measurements.", "Against denser k-meshes, in one or two doped cells, the semilocal permittivities, stiffnesses and e33 moved by 0.2% at most, and the shears' e by under 2%, but the one k-point splits tetragonal HfO2's two equal principal values by up to 6%.", "In 16 polar cells VASP, along our DFT code's patterns of shifts, differed on average by 2.9% in the ions' part of ε33, 3.7% in e33 and 0.6% in C33.", "In 3 doped hafnias, the standard deviation between two or three quasi-random arrangements was 0 to 2% in the monoclinic phase's mean static permittivity, 1 to 5% in the polar one's, 18 to 39% in the tetragonal one's and 7 to 43% in e33.", "In 5 doped zirconias, the standard deviation between two or three quasi-random arrangements was 0 to 1% in the monoclinic phase's mean static permittivity, 1 to 10% in the polar one's, 2 to 7% in the tetragonal one's and 3 to 32% in e33."], "doubts": ["Some of these results are doubtful; see the notes after them."], "phases": {"polar orthorhombic (Pca2₁)": {"mean_static_permittivity": {"r²SCAN+rVV10": 24.3, "r²SCAN": 25.0, "PBEsol": 25.8, "LDA": 24.5, "HSE06": 24.2}, "static_permittivity_11_22_33": {"r²SCAN+rVV10": [21.5, 24.5, 26.8], "r²SCAN": [22.2, 25.5, 27.4], "PBEsol": [23.0, 26.4, 27.9], "LDA": [21.6, 24.9, 27.1], "HSE06": [21.6, 24.7, 26.4]}, "mean_optical_permittivity": {"r²SCAN+rVV10": 4.91, "r²SCAN": 4.89, "PBEsol": 5.36, "LDA": 5.34, "HSE06": 4.54}, "e33_C_per_m2": {"r²SCAN+rVV10": -0.97, "r²SCAN": -0.84, "PBEsol": -0.93, "LDA": -1.1, "HSE06": -0.8}, "e31_C_per_m2": {"r²SCAN+rVV10": -0.82, "r²SCAN": -1.0, "PBEsol": -0.77, "LDA": -0.4, "HSE06": -1.03}, "e32_C_per_m2": {"r²SCAN+rVV10": -1.36, "r²SCAN": -1.31, "PBEsol": -1.29, "LDA": -1.34, "HSE06": -1.23}, "e15_C_per_m2": {"r²SCAN+rVV10": -0.12, "r²SCAN": -0.19, "PBEsol": -0.15, "LDA": -0.08, "HSE06": -0.22}, "e24_C_per_m2": {"r²SCAN+rVV10": 0.61, "r²SCAN": 0.59, "PBEsol": 0.62, "LDA": 0.7, "HSE06": 0.52}, "d33_pm_per_V": {"r²SCAN+rVV10": -1.4, "r²SCAN": -0.8, "PBEsol": -1.4, "LDA": -2.3, "HSE06": -0.7}, "d31_pm_per_V": {"r²SCAN+rVV10": -0.5, "r²SCAN": -1.6, "PBEsol": -0.5, "LDA": 1.6, "HSE06": -1.9}, "d32_pm_per_V": {"r²SCAN+rVV10": -3.2, "r²SCAN": -2.9, "PBEsol": -3.1, "LDA": -3.5, "HSE06": -2.5}, "d15_pm_per_V": {"r²SCAN+rVV10": -1.6, "r²SCAN": -2.8, "PBEsol": -2.2, "LDA": -0.9, "HSE06": -3.3}, "d24_pm_per_V": {"r²SCAN+rVV10": 9.9, "r²SCAN": 9.4, "PBEsol": 10.5, "LDA": 12.2, "HSE06": 7.9}, "d33f_pm_per_V": {"r²SCAN+rVV10": -2.78, "r²SCAN": -2.42, "PBEsol": -2.76, "LDA": -3.1, "HSE06": -2.26}, "C11_C22_C33_GPa": {"r²SCAN+rVV10": [325, 338, 349], "r²SCAN": [314, 337, 348], "PBEsol": [315, 325, 336], "LDA": [338, 342, 352], "HSE06": [316, 350, 359]}, "C23_C13_C12_GPa": {"r²SCAN+rVV10": [135, 119, 135], "r²SCAN": [133, 113, 128], "PBEsol": [132, 117, 133], "LDA": [140, 130, 149], "HSE06": [135, 110, 128]}, "C44_C55_C66_GPa": {"r²SCAN+rVV10": [63, 69, 89], "r²SCAN": [64, 66, 86], "PBEsol": [60, 66, 85], "LDA": [60, 71, 89], "HSE06": [67, 66, 87]}, "Hill_bulk_and_shear_moduli_GPa": {"r²SCAN+rVV10": [198, 83], "r²SCAN": [193, 83], "PBEsol": [192, 80], "LDA": [207, 82], "HSE06": [195, 85]}, "gap_eV": {"r²SCAN+rVV10": 3.92, "r²SCAN": 3.96, "PBEsol": 3.5, "LDA": 3.48, "HSE06": 5.15}, "lattice_constants_A": {"r²SCAN+rVV10": [5.243, 5.049, 5.109], "r²SCAN": [5.259, 5.061, 5.122], "PBEsol": [5.231, 5.039, 5.098], "LDA": [5.186, 5.003, 5.058], "HSE06": [5.242, 5.049, 5.109]}, "what_explains_them_in_r²SCAN+rVV10": {"volume_per_cation_site_A3": 33.81, "density_g_per_cm3": 5.859, "by_element": {"Zn": {"coordination": 4.9, "bond_A": 2.064, "bader_charge_e": 1.37, "mean_born_charge_e": 2.42, "shift_against_O_pm_per_MV_per_cm": 1.07, "shift_against_O_pm_per_percent_of_strain": -1.54}, "Zr": {"coordination": 6.4, "bond_A": 2.133, "bader_charge_e": 2.68, "mean_born_charge_e": 5.28, "shift_against_O_pm_per_MV_per_cm": 0.95, "shift_against_O_pm_per_percent_of_strain": -0.73}, "O": {"coordination": 3.4, "bond_A": 2.13, "bader_charge_e": -1.34, "mean_born_charge_e": -2.63}}, "largest_shear_stress_that_the_held_shape_leaves_GPa": 1.7, "anions'_mean_polar_shift_A": 0.208, "vacancies'_and_guest_anions'_sites": [{"what": "anion vacancy", "bonded_sites": ["Zn", "Zr", "Zr"], "nearest_dopant_A": 2.1, "nearest_vacancy_A": 2.7}, {"what": "anion vacancy", "bonded_sites": ["Zn", "Zr", "Zr"], "nearest_dopant_A": 2.0, "nearest_vacancy_A": 5.2}, {"what": "anion vacancy", "bonded_sites": ["Zr", "Zr", "Zr"], "nearest_dopant_A": 4.7, "nearest_vacancy_A": 2.7}], "effective_polar_frequency_per_cm": 299, "ions'_part_of_the_permittivity_33": {"linear": 22.0, "between fields of ±1 MV/cm": 22.0}, "with_the_ions_clamped": {"e33_C_per_m2": 0.44, "C33_GPa": 399}, "ions'_part_of_e33_C_per_m2": {"linear": -1.41, "between strains of ±0.5%": -1.41}}}, "tetragonal (P4₂/nmc)": {"mean_static_permittivity": {"r²SCAN+rVV10": 27.9, "r²SCAN": 28.7, "PBEsol": 29.7, "LDA": 27.8, "HSE06": 27.6}, "static_permittivity's_principal_values": {"r²SCAN+rVV10": [25.4, 27.4, 30.8], "r²SCAN": [25.7, 28.2, 32.1], "PBEsol": [26.7, 29.3, 33.0], "LDA": [25.4, 27.6, 30.3], "HSE06": [24.5, 27.7, 30.6]}, "mean_optical_permittivity": {"r²SCAN+rVV10": 4.93, "r²SCAN": 4.91, "PBEsol": 5.38, "LDA": 5.37, "HSE06": 4.57}, "Hill_bulk_and_shear_moduli_GPa": {"r²SCAN+rVV10": [193, 78]}, "gap_eV": {"r²SCAN+rVV10": 3.99, "r²SCAN": 4.06, "PBEsol": 3.54, "LDA": 3.51, "HSE06": 5.28}, "lattice_constants_A": {"r²SCAN+rVV10": [5.135, 5.097, 5.115], "r²SCAN": [5.15, 5.111, 5.129], "PBEsol": [5.123, 5.087, 5.104], "LDA": [5.079, 5.045, 5.061], "HSE06": [5.133, 5.098, 5.114]}, "share_of_Hf_and_Zr_with_eight_bonds_of_those_that_vacancies_allow": {"r²SCAN+rVV10": 0.5, "r²SCAN": 0.44, "PBEsol": 0.5, "LDA": 0.5, "HSE06": 0.44}, "what_explains_them_in_r²SCAN+rVV10": {"volume_per_cation_site_A3": 33.47, "density_g_per_cm3": 5.919, "by_element": {"Zn": {"coordination": 4.3, "bond_A": 2.016, "bader_charge_e": 1.36, "mean_born_charge_e": 2.32, "shift_against_O_pm_per_MV_per_cm": 0.93}, "Zr": {"coordination": 6.6, "bond_A": 2.143, "bader_charge_e": 2.69, "mean_born_charge_e": 5.32, "shift_against_O_pm_per_MV_per_cm": 0.9}, "O": {"coordination": 3.4, "bond_A": 2.136, "bader_charge_e": -1.34, "mean_born_charge_e": -2.64}}, "largest_shear_stress_that_the_held_shape_leaves_GPa": 0.6, "anions'_mean_tetragonal_shift_along_a_b_c_A": [0.21, 0.01, 0.11], "vacancies'_and_guest_anions'_sites": [{"what": "anion vacancy", "bonded_sites": ["Zn", "Zr", "Zr", "Zr"], "nearest_dopant_A": 2.1, "nearest_vacancy_A": 3.3}, {"what": "anion vacancy", "bonded_sites": ["Zn", "Zr", "Zr", "Zr"], "nearest_dopant_A": 2.1, "nearest_vacancy_A": 5.7}, {"what": "anion vacancy", "bonded_sites": ["Zn", "Zr", "Zr", "Zr"], "nearest_dopant_A": 2.1, "nearest_vacancy_A": 3.3}], "effective_polar_frequency_per_cm": 276, "ions'_part_of_the_permittivity_33": {"linear": 22.4, "between fields of ±1 MV/cm": 22.4}}}, "monoclinic (P2₁/c)": {"mean_static_permittivity": {"r²SCAN+rVV10": 19.4, "r²SCAN": 19.8, "PBEsol": 20.3, "LDA": 19.1, "HSE06": 19.2}, "static_permittivity's_principal_values": {"r²SCAN+rVV10": [17.0, 20.3, 20.8], "r²SCAN": [17.3, 20.9, 21.3], "PBEsol": [17.7, 21.4, 21.7], "LDA": [16.8, 20.0, 20.4], "HSE06": [16.9, 20.1, 20.5]}, "mean_optical_permittivity": {"r²SCAN+rVV10": 4.74, "r²SCAN": 4.72, "PBEsol": 5.15, "LDA": 5.15, "HSE06": 4.38}, "Hill_bulk_and_shear_moduli_GPa": {"r²SCAN+rVV10": [180, 78]}, "gap_eV": {"r²SCAN+rVV10": 3.86, "r²SCAN": 3.91, "PBEsol": 3.43, "LDA": 3.37, "HSE06": 5.11}, "lattice_constants_A": {"r²SCAN+rVV10": [5.307, 5.149, 5.159], "r²SCAN": [5.325, 5.164, 5.172], "PBEsol": [5.298, 5.142, 5.157], "LDA": [5.252, 5.103, 5.117], "HSE06": [5.311, 5.157, 5.156]}, "what_explains_them_in_r²SCAN+rVV10": {"angles_deg": [90.0, 90.0, 99.0], "volume_per_cation_site_A3": 34.81, "density_g_per_cm3": 5.69, "by_element": {"Zn": {"coordination": 5.3, "bond_A": 2.1, "bader_charge_e": 1.38, "mean_born_charge_e": 2.47, "shift_against_O_pm_per_MV_per_cm": 0.98}, "Zr": {"coordination": 6.5, "bond_A": 2.131, "bader_charge_e": 2.67, "mean_born_charge_e": 5.21, "shift_against_O_pm_per_MV_per_cm": 0.59}, "O": {"coordination": 3.4, "bond_A": 2.13, "bader_charge_e": -1.34, "mean_born_charge_e": -2.6}}, "largest_shear_stress_that_the_held_shape_leaves_GPa": 0.6, "vacancies'_and_guest_anions'_sites": [{"what": "anion vacancy", "bonded_sites": ["Zn", "Zr", "Zr"], "nearest_dopant_A": 2.0, "nearest_vacancy_A": 6.2}, {"what": "anion vacancy", "bonded_sites": ["Zn", "Zr", "Zr"], "nearest_dopant_A": 2.0, "nearest_vacancy_A": 3.9}, {"what": "anion vacancy", "bonded_sites": ["Zn", "Zr", "Zr"], "nearest_dopant_A": 2.1, "nearest_vacancy_A": 3.9}], "effective_polar_frequency_per_cm": 338, "ions'_part_of_the_permittivity_33": {"linear": 15.5, "between fields of ±1 MV/cm": 15.5}}}}, "changes": {"from": "ZrO2, stress-free", "the polar phase's mean static permittivity": {"r²SCAN+rVV10": -0.7, "r²SCAN": -0.8, "PBEsol": -0.6, "LDA": 0.0, "HSE06": -0.6, "methods_agree_on_the_sign": "too close to tell"}, "the polar phase's e33, in C/m²": {"r²SCAN+rVV10": 0.69, "r²SCAN": 0.64, "PBEsol": 0.63, "LDA": 0.68, "HSE06": 0.61, "methods_agree_on_the_sign": "yes"}, "the polar phase's d33 with its plane clamped, in pm/V": {"r²SCAN+rVV10": 1.65, "r²SCAN": 1.48, "PBEsol": 1.53, "LDA": 1.66, "HSE06": 1.3, "methods_agree_on_the_sign": "yes"}, "the tetragonal phase's mean static permittivity": {"r²SCAN+rVV10": -20.8, "r²SCAN": -28.1, "PBEsol": -21.8, "LDA": -12.4, "HSE06": -24.7, "methods_agree_on_the_sign": "yes"}, "the monoclinic phase's mean static permittivity": {"r²SCAN+rVV10": -0.4, "r²SCAN": -0.3, "PBEsol": -0.3, "LDA": -0.4, "HSE06": 0.0, "methods_agree_on_the_sign": "too close to tell"}}, "r²SCAN+rVV10_structure_of_the_polar_phase": {"cell_A": [[10.485, 0.0, 0.0], [0.0, 10.098, 0.0], [0.0, 0.0, 10.218]], "fractional_positions": {"Zn": "0.0006 0.9952 0.9869; 0.7948 0.4872 0.7352; 0.4759 0.5030 0.4894", "Zr": "0.9799 0.9916 0.5050; 0.0133 0.7569 0.7578; 0.0174 0.7650 0.2483; 0.9787 0.4881 0.0016; 0.9917 0.4955 0.4982; 0.0119 0.2514 0.7566; 0.0166 0.2540 0.2525; 0.7626 0.9788 0.7592; 0.7629 0.9824 0.2513; 0.7436 0.7596 0.0111; 0.7352 0.7534 0.4999; 0.7679 0.4905 0.2619; 0.7309 0.2638 0.0088; 0.7448 0.2748 0.5269; 0.4926 0.9725 0.9739; 0.4864 0.9986 0.5013; 0.4913 0.7413 0.7176; 0.5144 0.7556 0.2460; 0.4818 0.4900 0.0068; 0.5020 0.2672 0.7405; 0.5122 0.2750 0.2623; 0.2600 0.9926 0.7499; 0.2741 0.9930 0.2433; 0.2325 0.7576 0.0015; 0.2308 0.7641 0.5005; 0.2649 0.4918 0.7511; 0.2624 0.4926 0.2511; 0.2294 0.2543 0.0038; 0.2364 0.2627 0.5006", "O": "0.8600 0.8444 0.8727; 0.8796 0.8528 0.6276; 0.8706 0.8516 0.3769; 0.8812 0.8796 0.1240; 0.9153 0.5945 0.8299; 0.8203 0.5858 0.5541; 0.9378 0.5899 0.3153; 0.8149 0.5889 0.0782; 0.8620 0.3422 0.8839; 0.9029 0.3570 0.6255; 0.8683 0.3540 0.3812; 0.8806 0.3527 0.1319; 0.9222 0.0869 0.8220; 0.8140 0.0929 0.5832; 0.9128 0.0968 0.3261; 0.6146 0.8305 0.8620; 0.6266 0.8919 0.6223; 0.6210 0.9031 0.3710; 0.6354 0.8973 0.1145; 0.5765 0.6484 0.5687; 0.6854 0.6659 0.3148; 0.5714 0.6570 0.0681; 0.5903 0.3461 0.9052; 0.6591 0.3758 0.6709; 0.6239 0.3804 0.3907; 0.6279 0.4009 0.1354; 0.6730 0.0890 0.9135; 0.5748 0.1639 0.5692; 0.6770 0.1568 0.1889; 0.3626 0.8543 0.8677; 0.3764 0.8685 0.6170; 0.3686 0.8602 0.3701; 0.3909 0.8526 0.1156; 0.4497 0.5809 0.8268; 0.3281 0.6207 0.5990; 0.4324 0.5910 0.3101; 0.3132 0.5861 0.0701; 0.3535 0.3542 0.8743; 0.3871 0.3684 0.6216; 0.3621 0.3603 0.3746; 0.3831 0.3498 0.1280; 0.4424 0.0831 0.8085; 0.3220 0.1009 0.5750; 0.4453 0.0984 0.3236; 0.3451 0.0936 0.0638; 0.1167 0.8910 0.8765; 0.1291 0.8963 0.6269; 0.1146 0.9006 0.3765; 0.1475 0.8857 0.1329; 0.1778 0.6540 0.8280; 0.0697 0.6600 0.5784; 0.1805 0.6586 0.3295; 0.0622 0.6603 0.0717; 0.1083 0.3909 0.8761; 0.1419 0.3965 0.6242; 0.1165 0.3916 0.3735; 0.1313 0.3922 0.1255; 0.1822 0.1566 0.8256; 0.0691 0.1572 0.5711; 0.1864 0.1573 0.3175; 0.0640 0.1531 0.0760"}}, "notes_on_the_results": {"doubts": ["In every method the tetragonal cell has distorted with the cell's own period, and only 44 to 50% of the Hf and Zr that could have eight bonds keep them. That can halve its permittivity."]}, "run_times": ["one phase's search with PET-MAD, and its r²SCAN+rVV10 relaxations in our DFT code, 6 runs (93 atoms): 1,134 to 7,749 s each on 8 vCPUs (AMD EPYC).", "r²SCAN+rVV10 relaxations and responses to fields and strains, for 3 phases, in our DFT code (93 atoms): 2,947 s on 16 vCPUs (AMD EPYC).", "the phases relaxed again in r²SCAN, in our DFT code, with steps from PET-MAD (93 atoms): 136 s on 8 vCPUs (AMD EPYC).", "r²SCAN relaxations and responses to fields and strains, for 3 phases, in our DFT code (93 atoms): 1,767 s on 16 vCPUs (AMD EPYC).", "the phases relaxed again in PBEsol, in our DFT code, with steps from PET-MAD (93 atoms): 139 s on 8 vCPUs (AMD EPYC).", "PBEsol relaxations and responses to fields and strains, for 3 phases, in our DFT code (93 atoms): 1,120 s on 16 vCPUs (AMD EPYC).", "the phases relaxed again in LDA, in our DFT code, with steps from PET-MAD (93 atoms): 205 s on 8 vCPUs (AMD EPYC).", "LDA relaxations and responses to fields and strains, for 3 phases, in our DFT code (93 atoms): 866 s on 16 vCPUs (AMD EPYC).", "HSE06 relaxations and responses to fields and strains, for 3 phases, in our DFT code (93 atoms): 323 s on one H200."]}